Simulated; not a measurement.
{"formula": "MnSO4·5H2O", "space_group": "P-1", "property": "electronic permittivity and Born charges", "method": {"name": "HSE06 perturbation theory, with the ions held, on the structure from r²SCAN+U+rVV10 (U = 1.7 eV on Mn), in its magnetic order", "program": "dft", "known_error": "In our tests of HSE06 on 15 magnetic insulators, beside four in which it gave no value or didn't finish, the electronic permittivity was typically 6% from the measured one, and no crystal's mean error was much over 10%, except in two compounds of Eu, whose values were 20 and 51% too high, but no tested crystal was molecular or hydrogen-bonded or was made of layers or chains."}, "notes": ["The indices and the reflectance, at normal incidence, hold well below the gap and above the vibrations, and the polarisability is by Clausius and Mossotti's relation. A single permittivity is a mean over directions, and the single index and the reflectance follow from the mean electronic permittivity. The principal indices are listed lowest first, and the birefringence is their spread.", "Tensors have x along a and y in the plane of a and b, and a Born tensor is that of the atom at its site's listed position, with a row for each direction of the field. An element's sites are numbered in the structure's order.", "The structure's stability wasn't tested in HSE06.", "The remaining notes are on the crystal's structure and ground state.", "In our tests on oxides of divalent Mn or Ni, the gap in r²SCAN with a U was mostly too narrow, by up to 1.8 eV.", "r²SCAN+U+rVV10 can choose the wrong magnetic order, or give one to a crystal that really has none."], "caution": "The crystal's structure or ground state is in some doubt; see the notes after the results.", "values": {"electronic_permittivity": 2.3, "refractive_index": 1.52, "principal_refractive_indices": [1.503, 1.519, 1.524], "birefringence": 0.02, "reflectance_below_the_gap": 0.042, "electronic_polarisability_Å3_per_formula_unit": 13.1, "electronic_permittivity_tensor": [[2.32, 0, -0.02], [0, 2.31, -0.01], [-0.02, -0.01, 2.27]], "born_charges_e": [{"site": "Mn1", "mean": 2.4, "tensor": [[2.31, -0.09, 0.1], [-0.15, 2.4, -0.26], [0.02, -0.01, 2.49]]}, {"site": "Mn2", "mean": 2.31, "tensor": [[2.31, -0.04, -0.01], [0.01, 2.13, 0.06], [-0.26, 0.15, 2.49]]}, {"site": "H1", "mean": 0.65, "tensor": [[1.19, 0.23, 0.1], [0.38, 0.37, -0.03], [0.24, 0, 0.39]]}, {"site": "H2", "mean": 0.51, "tensor": [[0.55, -0.06, -0.11], [-0.09, 0.41, 0.05], [-0.12, 0.04, 0.56]]}, {"site": "H3", "mean": 0.61, "tensor": [[0.74, -0.45, -0.25], [-0.39, 0.58, 0.17], [-0.22, 0.16, 0.52]]}, {"site": "H4", "mean": 0.6, "tensor": [[0.41, 0.15, -0.31], [0.13, 0.53, -0.25], [-0.26, -0.23, 0.86]]}, {"site": "H5", "mean": 0.49, "tensor": [[0.44, 0.16, 0.11], [0.21, 0.56, 0.22], [0.1, 0.2, 0.48]]}, {"site": "H6", "mean": 0.55, "tensor": [[0.51, -0.2, 0.4], [-0.11, 0.39, -0.12], [0.27, -0.18, 0.76]]}, {"site": "H7", "mean": 0.56, "tensor": [[0.4, 0.15, -0.07], [0.15, 0.94, 0], [-0.11, -0.12, 0.35]]}, {"site": "H8", "mean": 0.62, "tensor": [[1.11, -0.2, 0.04], [-0.27, 0.43, 0.01], [0.06, 0, 0.32]]}, {"site": "H9", "mean": 0.61, "tensor": [[0.52, 0.47, -0.14], [0.31, 0.82, -0.21], [-0.07, -0.22, 0.49]]}, {"site": "H10", "mean": 0.62, "tensor": [[0.35, -0.25, 0.01], [-0.29, 1.13, 0.06], [-0.03, 0.18, 0.39]]}, {"site": "S", "mean": 3.56, "tensor": [[3.62, 0.14, -0.16], [0.01, 3.59, 0.13], [-0.02, -0.14, 3.48]]}, {"site": "O1", "mean": -1.17, "tensor": [[-1.4, 0.04, 0.01], [-0.06, -1.16, -0.16], [-0.07, -0.2, -0.95]]}, {"site": "O2", "mean": -1.09, "tensor": [[-1.02, -0.16, -0.15], [-0.17, -1.0, 0.07], [-0.05, 0.12, -1.24]]}, {"site": "O3", "mean": -1.57, "tensor": [[-1.29, 0.49, -0.24], [0.53, -2.1, 0.36], [-0.26, 0.34, -1.32]]}, {"site": "O4", "mean": -1.05, "tensor": [[-1.22, 0.19, -0.02], [0.25, -1.01, 0.09], [0.01, 0.14, -0.92]]}, {"site": "O5", "mean": -1.54, "tensor": [[-1.19, -0.07, 0.57], [-0.11, -1.23, 0.2], [0.57, 0.22, -2.2]]}, {"site": "O6", "mean": -1.16, "tensor": [[-1.13, -0.09, 0.17], [0.03, -1.33, 0.11], [0.16, 0.03, -1.01]]}, {"site": "O7", "mean": -1.05, "tensor": [[-1.1, -0.12, 0.12], [-0.11, -1.1, -0.02], [0.1, 0.04, -0.95]]}, {"site": "O8", "mean": -1.51, "tensor": [[-1.34, -0.27, -0.23], [-0.33, -1.86, -0.62], [-0.29, -0.57, -1.33]]}, {"site": "O9", "mean": -1.62, "tensor": [[-2.47, -0.08, 0.12], [0, -1.23, 0.03], [0.11, 0.12, -1.15]]}]}, "measured": ["Measured: refractive index 1.508 (triclinic, at 589 nm, anisotropic crystal).", "Measured: refractive index 1.508 (triclinic, at 589 nm).", "Measured: refractive index 1.495 (at 589 nm)."], "structure": {"cell": {"a": 6.11, "b": 6.227, "c": 10.504, "alpha": 75.79, "beta": 82.08, "gamma": 70.4}, "sites": [["Mn", "1a", 0, 0, 0], ["Mn", "1g", 0, 0.5, 0.5], ["H", "2i", 0.0956, 0.33, 0.1046], ["H", "2i", 0.1365, 0.1398, 0.7097], ["H", "2i", 0.1774, 0.6201, 0.8754], ["H", "2i", 0.2236, 0.8036, 0.5139], ["H", "2i", 0.2551, 0.9317, 0.2964], ["H", "2i", 0.2672, 0.6126, 0.6466], ["H", "2i", 0.28, 0.12, 0.3625], ["H", "2i", 0.3693, 0.1408, 0.628], ["H", "2i", 0.3769, 0.1649, 0.8685], ["H", "2i", 0.4543, 0.8879, 0.8882], ["S", "2i", 0.3482, 0.531, 0.2122], ["O", "2i", 0.0313, 0.7295, 0.902], ["O", "2i", 0.156, 0.6969, 0.5791], ["O", "2i", 0.1758, 0.7679, 0.1776], ["O", "2i", 0.2011, 0.1771, 0.6206], ["O", "2i", 0.291, 0.4207, 0.3492], ["O", "2i", 0.324, 0.0278, 0.8981], ["O", "2i", 0.3308, 0.9526, 0.366], ["O", "2i", 0.3443, 0.3864, 0.1211], ["O", "2i", 0.4169, 0.4434, 0.7952]], "relaxed_in": "r²SCAN+U+rVV10 (U = 1.7 eV on Mn)", "starting_structure": "a measured one from the Crystallography Open Database"}, "ground_state": {"method": "r²SCAN+U+rVV10", "program": "dft", "energy_above_hull_meV_per_atom": 0, "magnetic_order": "ferromagnetic", "kind_of_order_is_decided_in_this_method": false}, "notes_on_the_results": {"notes": ["The remaining notes are on the crystal's structure and ground state.", "The magnetic order is undecided, since the lowest states are too close to rank with confidence.", "The gap depends on the order: in r²SCAN+U+rVV10 and on the same k-points, another state, with opposed spins and no net moment, has a gap that is 0.18 eV wider."]}, "run_times": {"this_property": ["HSE06 single point (42 atoms, 8 k-points, spin-polarised): 27 s on 16 vCPUs (AMD EPYC).", "HSE06 DFPT permittivity and Born charges with their ground state (42 atoms, 8 k-points, further k-points of its own for the field's response, spin-polarised): 4.4 min on 32 vCPUs (AMD EPYC).", "Together these used 2.5 vCPU-hours."]}}